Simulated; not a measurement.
{"series": "A free film of HfO2, 6 layers of cations thick, with 4 in each, at its crystal's own lattice, doped with 1 × (2 Sm for Hf and 1 O vacancy) in the cell", "what_changes": "the phase and its face", "about": "These values are gathered from the members' own records, and the series may have further members that aren't given here. A pair of members is compared in the methods that have both. The methods disagree on it if two put it in opposite orders, each by more than any stated margin, and it's otherwise too close to tell if one is within that margin. Signs are counted likewise. A percentage is null where the mean size is within the margin. Agreement between methods doesn't show that they're right.", "quantities": [{"quantity": "the segregation energy from the middle to the top layer, in eV for each atom of the first-named dopant", "methods_and_checks": ["Single points, in VASP unless another code is named, on r²SCAN+rVV10 structures that the learned potential PET-MAD searched, at 0 K with static nuclei. One-shot HSE06 is HSE06's energy and levels on r²SCAN+rVV10's orbitals, without self-consistency. Each member is in the lowest form that was found to keep its phase and its dopants' depth, and their sites in those needn't be alike. r²SCAN+rVV10's segregation energies, against 4 estimated from annealed surfaces (Y in ZrO2 and Al2O3, Ca in MgO and Mg in Al2O3): 143% off on average (our mark is 50%), and 3 are too large in size; 4 of 4 have the right sign. This missed our marks. Their trends across dopants, and the solution energies, are unchecked. A search with twice the effort, from another seed, found a lower form, by over 0.05 eV a cell, in 3 of 35 of the dopants' depths that keep their phase. The largest gain was 1.05 eV a cell, or 70% of their mean solution energy."], "members": [{"member": "monoclinic (P2₁/c), (-111)", "note": "Its record lists doubts. With the dopants in the second layer, the O vacancy has ended at or partly at the top face, so the values there include its own segregation.", "r²SCAN+rVV10": -1.403, "r²SCAN": -1.382, "PBEsol": -1.295, "LDA": -1.324, "one-shot HSE06": -1.338}, {"member": "monoclinic (P2₁/c), (001)", "note": "Its record lists doubts. With the dopants in the middle, a lower form only narrowly fails our mark for keeping the phase, so no value here counts from there. "}, {"member": "polar orthorhombic (Pca2₁), (001), with 2 × (OH⁻ added on the polarisation's positive face and H⁺ added on its negative one)", "note": "Its record lists doubts. With the dopants in the middle, the bonds of a face's layer change by 0.49 Å, though the film passes our mark, so the values that count from it include that rearrangement. Its top is the polarisation's negative face.", "r²SCAN+rVV10": -0.551, "r²SCAN": -0.494, "PBEsol": -0.423, "LDA": -0.479, "one-shot HSE06": -0.429}, {"member": "polar orthorhombic (Pca2₁), (100)", "note": "Its record lists doubts. With the dopants in the middle, the bonds of a face's layer change by 0.36 Å, though the film passes our mark, so the values that count from it include that rearrangement.", "r²SCAN+rVV10": -0.937, "r²SCAN": -0.83, "PBEsol": -0.821, "LDA": -1.005, "one-shot HSE06": -0.728}, {"member": "tetragonal (P4₂/nmc), (101)", "note": "Its record lists doubts. With the dopants in the middle, the bonds of a face's layer change by 0.36 Å, though the film passes our mark, so the values that count from it include that rearrangement.", "r²SCAN+rVV10": -0.924, "r²SCAN": -0.894, "PBEsol": -0.785, "LDA": -0.824, "one-shot HSE06": -0.851}], "agreement": {"margin": 0.03, "all methods": {"on_each_member's_sign": {"agree": 4, "disagree": 0}, "on_each_pair's_order": {"agree": 5, "disagree": 1}}, "r²SCAN against r²SCAN+rVV10": {"on_each_member's_sign": {"agree": 4, "disagree": 0}, "on_each_pair's_order": {"agree": 5, "disagree": 0, "too_close_to_tell": 1}, "mean_difference": 0.0538, "mean_absolute_difference_as_percent_of_the_mean_size": 5.6, "mean_absolute_difference_in_changes_between_members_as_percent_of_their_mean_size": 11.1}, "PBEsol against r²SCAN+rVV10": {"on_each_member's_sign": {"agree": 4, "disagree": 0}, "on_each_pair's_order": {"agree": 5, "disagree": 0, "too_close_to_tell": 1}, "mean_difference": 0.123, "mean_absolute_difference_as_percent_of_the_mean_size": 12.9, "mean_absolute_difference_in_changes_between_members_as_percent_of_their_mean_size": 4.1}, "LDA against r²SCAN+rVV10": {"on_each_member's_sign": {"agree": 4, "disagree": 0}, "on_each_pair's_order": {"agree": 5, "disagree": 0, "too_close_to_tell": 1}, "mean_difference": 0.0458, "mean_absolute_difference_as_percent_of_the_mean_size": 8.4, "mean_absolute_difference_in_changes_between_members_as_percent_of_their_mean_size": 19.9}, "one-shot HSE06 against r²SCAN+rVV10": {"on_each_member's_sign": {"agree": 4, "disagree": 0}, "on_each_pair's_order": {"agree": 5, "disagree": 0, "too_close_to_tell": 1}, "mean_difference": 0.117, "mean_absolute_difference_as_percent_of_the_mean_size": 12.3, "mean_absolute_difference_in_changes_between_members_as_percent_of_their_mean_size": 18.7}}}, {"quantity": "the segregation energy from the middle to the second layer, in eV for each atom of the first-named dopant", "methods_and_checks": ["Single points, in VASP unless another code is named, on r²SCAN+rVV10 structures that the learned potential PET-MAD searched, at 0 K with static nuclei. One-shot HSE06 is HSE06's energy and levels on r²SCAN+rVV10's orbitals, without self-consistency. Each member is in the lowest form that was found to keep its phase and its dopants' depth, and their sites in those needn't be alike. r²SCAN+rVV10's segregation energies, against 4 estimated from annealed surfaces (Y in ZrO2 and Al2O3, Ca in MgO and Mg in Al2O3): 143% off on average (our mark is 50%), and 3 are too large in size; 4 of 4 have the right sign. This missed our marks. Their trends across dopants, and the solution energies, are unchecked. A search with twice the effort, from another seed, found a lower form, by over 0.05 eV a cell, in 3 of 35 of the dopants' depths that keep their phase. The largest gain was 1.05 eV a cell, or 70% of their mean solution energy."], "members": [{"member": "monoclinic (P2₁/c), (-111)", "note": "Its record lists doubts. With the dopants in the second layer, the O vacancy has ended at or partly at the top face, so the values there include its own segregation.", "r²SCAN+rVV10": -0.522, "r²SCAN": -0.473, "PBEsol": -0.482, "LDA": -0.585, "one-shot HSE06": -0.472}, {"member": "monoclinic (P2₁/c), (001)", "note": "Its record lists doubts. With the dopants in the middle, a lower form only narrowly fails our mark for keeping the phase, so no value here counts from there. "}, {"member": "polar orthorhombic (Pca2₁), (100)", "note": "Its record lists doubts. With the dopants in the middle, the bonds of a face's layer change by 0.36 Å, though the film passes our mark, so the values that count from it include that rearrangement.", "r²SCAN+rVV10": -0.809, "r²SCAN": -0.778, "PBEsol": -0.84, "LDA": -0.936, "one-shot HSE06": -0.784}, {"member": "tetragonal (P4₂/nmc), (101)", "note": "Its record lists doubts. With the dopants in the middle, the bonds of a face's layer change by 0.36 Å, though the film passes our mark, so the values that count from it include that rearrangement.", "r²SCAN+rVV10": -0.505, "r²SCAN": -0.511, "PBEsol": -0.479, "LDA": -0.474, "one-shot HSE06": -0.513}], "agreement": {"margin": 0.03, "all methods": {"on_each_member's_sign": {"agree": 3, "disagree": 0}, "on_each_pair's_order": {"agree": 2, "disagree": 1}}, "r²SCAN against r²SCAN+rVV10": {"on_each_member's_sign": {"agree": 3, "disagree": 0}, "on_each_pair's_order": {"agree": 2, "disagree": 0, "too_close_to_tell": 1}, "mean_difference": 0.0247, "mean_absolute_difference_as_percent_of_the_mean_size": 4.7, "mean_absolute_difference_in_changes_between_members_as_percent_of_their_mean_size": 18.1}, "PBEsol against r²SCAN+rVV10": {"on_each_member's_sign": {"agree": 3, "disagree": 0}, "on_each_pair's_order": {"agree": 2, "disagree": 0, "too_close_to_tell": 1}, "mean_difference": 0.0117, "mean_absolute_difference_as_percent_of_the_mean_size": 5.3, "mean_absolute_difference_in_changes_between_members_as_percent_of_their_mean_size": 23.4}, "LDA against r²SCAN+rVV10": {"on_each_member's_sign": {"agree": 3, "disagree": 0}, "on_each_pair's_order": {"agree": 2, "disagree": 0, "too_close_to_tell": 1}, "mean_difference": -0.053, "mean_absolute_difference_as_percent_of_the_mean_size": 12.0, "mean_absolute_difference_in_changes_between_members_as_percent_of_their_mean_size": 52.0}, "one-shot HSE06 against r²SCAN+rVV10": {"on_each_member's_sign": {"agree": 3, "disagree": 0}, "on_each_pair's_order": {"agree": 2, "disagree": 0, "too_close_to_tell": 1}, "mean_difference": 0.0223, "mean_absolute_difference_as_percent_of_the_mean_size": 4.5, "mean_absolute_difference_in_changes_between_members_as_percent_of_their_mean_size": 19.1}}}, {"quantity": "the segregation energy from the second to the top layer, in eV for each atom of the first-named dopant", "methods_and_checks": ["Single points, in VASP unless another code is named, on r²SCAN+rVV10 structures that the learned potential PET-MAD searched, at 0 K with static nuclei. One-shot HSE06 is HSE06's energy and levels on r²SCAN+rVV10's orbitals, without self-consistency. Each member is in the lowest form that was found to keep its phase and its dopants' depth, and their sites in those needn't be alike. r²SCAN+rVV10's segregation energies, against 4 estimated from annealed surfaces (Y in ZrO2 and Al2O3, Ca in MgO and Mg in Al2O3): 143% off on average (our mark is 50%), and 3 are too large in size; 4 of 4 have the right sign. This missed our marks. Their trends across dopants, and the solution energies, are unchecked. A search with twice the effort, from another seed, found a lower form, by over 0.05 eV a cell, in 3 of 35 of the dopants' depths that keep their phase. The largest gain was 1.05 eV a cell, or 70% of their mean solution energy."], "members": [{"member": "monoclinic (P2₁/c), (-111)", "note": "Its record lists doubts. With the dopants in the second layer, the O vacancy has ended at or partly at the top face, so the values there include its own segregation.", "r²SCAN+rVV10": -0.881, "r²SCAN": -0.908, "PBEsol": -0.813, "LDA": -0.738, "one-shot HSE06": -0.866}, {"member": "monoclinic (P2₁/c), (001)", "note": "Its record lists doubts. With the dopants in the middle, a lower form only narrowly fails our mark for keeping the phase, so no value here counts from there. ", "r²SCAN+rVV10": -0.304, "r²SCAN": -0.23, "PBEsol": -0.199, "LDA": -0.324, "one-shot HSE06": -0.135}, {"member": "polar orthorhombic (Pca2₁), (100)", "note": "Its record lists doubts. With the dopants in the middle, the bonds of a face's layer change by 0.36 Å, though the film passes our mark, so the values that count from it include that rearrangement.", "r²SCAN+rVV10": -0.128, "r²SCAN": -0.052, "PBEsol": 0.019, "LDA": -0.069, "one-shot HSE06": 0.056}, {"member": "tetragonal (P4₂/nmc), (101)", "note": "Its record lists doubts. With the dopants in the middle, the bonds of a face's layer change by 0.36 Å, though the film passes our mark, so the values that count from it include that rearrangement.", "r²SCAN+rVV10": -0.419, "r²SCAN": -0.383, "PBEsol": -0.306, "LDA": -0.35, "one-shot HSE06": -0.338}], "agreement": {"margin": 0.03, "all methods": {"on_each_member's_sign": {"agree": 3, "disagree": 1}, "on_each_pair's_order": {"agree": 5, "disagree": 0, "too_close_to_tell": 1}}, "r²SCAN against r²SCAN+rVV10": {"on_each_member's_sign": {"agree": 4, "disagree": 0}, "on_each_pair's_order": {"agree": 6, "disagree": 0}, "mean_difference": 0.0397, "mean_absolute_difference_as_percent_of_the_mean_size": 12.3, "mean_absolute_difference_in_changes_between_members_as_percent_of_their_mean_size": 14.6}, "PBEsol against r²SCAN+rVV10": {"on_each_member's_sign": {"agree": 3, "disagree": 0, "too_close_to_tell": 1}, "on_each_pair's_order": {"agree": 6, "disagree": 0}, "mean_difference": 0.108, "mean_absolute_difference_as_percent_of_the_mean_size": 25.0, "mean_absolute_difference_in_changes_between_members_as_percent_of_their_mean_size": 10.3}, "LDA against r²SCAN+rVV10": {"on_each_member's_sign": {"agree": 4, "disagree": 0}, "on_each_pair's_order": {"agree": 5, "disagree": 0, "too_close_to_tell": 1}, "mean_difference": 0.0628, "mean_absolute_difference_as_percent_of_the_mean_size": 16.8, "mean_absolute_difference_in_changes_between_members_as_percent_of_their_mean_size": 21.0}, "one-shot HSE06 against r²SCAN+rVV10": {"on_each_member's_sign": {"agree": 3, "disagree": 1}, "on_each_pair's_order": {"agree": 6, "disagree": 0}, "mean_difference": 0.112, "mean_absolute_difference_as_percent_of_the_mean_size": 25.9, "mean_absolute_difference_in_changes_between_members_as_percent_of_their_mean_size": 25.1}}}, {"quantity": "the solution energy in the middle, against the dopants' and the host's own compounds, in eV for each atom of the first-named dopant", "methods_and_checks": ["Single points, in VASP unless another code is named, on r²SCAN+rVV10 structures that the learned potential PET-MAD searched, at 0 K with static nuclei. One-shot HSE06 is HSE06's energy and levels on r²SCAN+rVV10's orbitals, without self-consistency. Each member is in the lowest form that was found to keep its phase and its dopants' depth, and their sites in those needn't be alike. r²SCAN+rVV10's segregation energies, against 4 estimated from annealed surfaces (Y in ZrO2 and Al2O3, Ca in MgO and Mg in Al2O3): 143% off on average (our mark is 50%), and 3 are too large in size; 4 of 4 have the right sign. This missed our marks. Their trends across dopants, and the solution energies, are unchecked. A search with twice the effort, from another seed, found a lower form, by over 0.05 eV a cell, in 3 of 35 of the dopants' depths that keep their phase. The largest gain was 1.05 eV a cell, or 70% of their mean solution energy."], "members": [{"member": "monoclinic (P2₁/c), (-111)", "note": "Its record lists doubts. With the dopants in the second layer, the O vacancy has ended at or partly at the top face, so the values there include its own segregation.", "r²SCAN+rVV10": 0.891, "r²SCAN": 0.918, "PBEsol": 0.838, "LDA": 0.764, "one-shot HSE06": 0.865}, {"member": "monoclinic (P2₁/c), (001)", "note": "Its record lists doubts. With the dopants in the middle, a lower form only narrowly fails our mark for keeping the phase, so no value here counts from there. "}, {"member": "polar orthorhombic (Pca2₁), (001), with 2 × (OH⁻ added on the polarisation's positive face and H⁺ added on its negative one)", "note": "Its record lists doubts. With the dopants in the middle, the bonds of a face's layer change by 0.49 Å, though the film passes our mark, so the values that count from it include that rearrangement. Its top is the polarisation's negative face.", "r²SCAN+rVV10": -0.061, "r²SCAN": -0.068, "PBEsol": -0.123, "LDA": -0.177, "one-shot HSE06": -0.116}, {"member": "polar orthorhombic (Pca2₁), (100)", "note": "Its record lists doubts. With the dopants in the middle, the bonds of a face's layer change by 0.36 Å, though the film passes our mark, so the values that count from it include that rearrangement.", "r²SCAN+rVV10": 0.825, "r²SCAN": 0.806, "PBEsol": 0.746, "LDA": 0.742, "one-shot HSE06": 0.744}, {"member": "tetragonal (P4₂/nmc), (101)", "note": "Its record lists doubts. With the dopants in the middle, the bonds of a face's layer change by 0.36 Å, though the film passes our mark, so the values that count from it include that rearrangement.", "r²SCAN+rVV10": -0.147, "r²SCAN": -0.155, "PBEsol": -0.198, "LDA": -0.25, "one-shot HSE06": -0.206}], "agreement": {"margin": 0.03, "all methods": {"on_each_member's_sign": {"agree": 4, "disagree": 0}, "on_each_pair's_order": {"agree": 5, "disagree": 0, "too_close_to_tell": 1}}, "r²SCAN against r²SCAN+rVV10": {"on_each_member's_sign": {"agree": 4, "disagree": 0}, "on_each_pair's_order": {"agree": 6, "disagree": 0}, "mean_difference": -0.00175, "mean_absolute_difference_as_percent_of_the_mean_size": 3.2, "mean_absolute_difference_in_changes_between_members_as_percent_of_their_mean_size": 3.5}, "PBEsol against r²SCAN+rVV10": {"on_each_member's_sign": {"agree": 4, "disagree": 0}, "on_each_pair's_order": {"agree": 6, "disagree": 0}, "mean_difference": -0.0613, "mean_absolute_difference_as_percent_of_the_mean_size": 12.7, "mean_absolute_difference_in_changes_between_members_as_percent_of_their_mean_size": 2.3}, "LDA against r²SCAN+rVV10": {"on_each_member's_sign": {"agree": 4, "disagree": 0}, "on_each_pair's_order": {"agree": 5, "disagree": 0, "too_close_to_tell": 1}, "mean_difference": -0.107, "mean_absolute_difference_as_percent_of_the_mean_size": 22.3, "mean_absolute_difference_in_changes_between_members_as_percent_of_their_mean_size": 3.6}, "one-shot HSE06 against r²SCAN+rVV10": {"on_each_member's_sign": {"agree": 4, "disagree": 0}, "on_each_pair's_order": {"agree": 6, "disagree": 0}, "mean_difference": -0.0552, "mean_absolute_difference_as_percent_of_the_mean_size": 11.5, "mean_absolute_difference_in_changes_between_members_as_percent_of_their_mean_size": 4.2}}}, {"quantity": "the solution energy in the top layer, against the dopants' and the host's own compounds, in eV for each atom of the first-named dopant", "methods_and_checks": ["Single points, in VASP unless another code is named, on r²SCAN+rVV10 structures that the learned potential PET-MAD searched, at 0 K with static nuclei. One-shot HSE06 is HSE06's energy and levels on r²SCAN+rVV10's orbitals, without self-consistency. Each member is in the lowest form that was found to keep its phase and its dopants' depth, and their sites in those needn't be alike. r²SCAN+rVV10's segregation energies, against 4 estimated from annealed surfaces (Y in ZrO2 and Al2O3, Ca in MgO and Mg in Al2O3): 143% off on average (our mark is 50%), and 3 are too large in size; 4 of 4 have the right sign. This missed our marks. Their trends across dopants, and the solution energies, are unchecked. A search with twice the effort, from another seed, found a lower form, by over 0.05 eV a cell, in 3 of 35 of the dopants' depths that keep their phase. The largest gain was 1.05 eV a cell, or 70% of their mean solution energy."], "members": [{"member": "monoclinic (P2₁/c), (-111)", "note": "Its record lists doubts. With the dopants in the second layer, the O vacancy has ended at or partly at the top face, so the values there include its own segregation.", "r²SCAN+rVV10": -0.512, "r²SCAN": -0.464, "PBEsol": -0.458, "LDA": -0.56, "one-shot HSE06": -0.472}, {"member": "monoclinic (P2₁/c), (001)", "note": "Its record lists doubts. With the dopants in the middle, a lower form only narrowly fails our mark for keeping the phase, so no value here counts from there. ", "r²SCAN+rVV10": -0.539, "r²SCAN": -0.438, "PBEsol": -0.462, "LDA": -0.65, "one-shot HSE06": -0.379}, {"member": "polar orthorhombic (Pca2₁), (001), with 2 × (OH⁻ added on the polarisation's positive face and H⁺ added on its negative one)", "note": "Its record lists doubts. With the dopants in the middle, the bonds of a face's layer change by 0.49 Å, though the film passes our mark, so the values that count from it include that rearrangement. Its top is the polarisation's negative face.", "r²SCAN+rVV10": -0.612, "r²SCAN": -0.562, "PBEsol": -0.546, "LDA": -0.655, "one-shot HSE06": -0.545}, {"member": "polar orthorhombic (Pca2₁), (100)", "note": "Its record lists doubts. With the dopants in the middle, the bonds of a face's layer change by 0.36 Å, though the film passes our mark, so the values that count from it include that rearrangement.", "r²SCAN+rVV10": -0.112, "r²SCAN": -0.024, "PBEsol": -0.075, "LDA": -0.263, "one-shot HSE06": 0.016}, {"member": "tetragonal (P4₂/nmc), (101)", "note": "Its record lists doubts. With the dopants in the middle, the bonds of a face's layer change by 0.36 Å, though the film passes our mark, so the values that count from it include that rearrangement.", "r²SCAN+rVV10": -1.071, "r²SCAN": -1.049, "PBEsol": -0.983, "LDA": -1.074, "one-shot HSE06": -1.057}], "agreement": {"margin": 0.03, "all methods": {"on_each_member's_sign": {"agree": 4, "disagree": 0, "too_close_to_tell": 1}, "on_each_pair's_order": {"agree": 8, "disagree": 1, "too_close_to_tell": 1}}, "r²SCAN against r²SCAN+rVV10": {"on_each_member's_sign": {"agree": 4, "disagree": 0, "too_close_to_tell": 1}, "on_each_pair's_order": {"agree": 9, "disagree": 0, "too_close_to_tell": 1}, "mean_difference": 0.0618, "mean_absolute_difference_as_percent_of_the_mean_size": 10.9, "mean_absolute_difference_in_changes_between_members_as_percent_of_their_mean_size": 9.8}, "PBEsol against r²SCAN+rVV10": {"on_each_member's_sign": {"agree": 5, "disagree": 0}, "on_each_pair's_order": {"agree": 9, "disagree": 0, "too_close_to_tell": 1}, "mean_difference": 0.0644, "mean_absolute_difference_as_percent_of_the_mean_size": 11.3, "mean_absolute_difference_in_changes_between_members_as_percent_of_their_mean_size": 6.2}, "LDA against r²SCAN+rVV10": {"on_each_member's_sign": {"agree": 5, "disagree": 0}, "on_each_pair's_order": {"agree": 8, "disagree": 0, "too_close_to_tell": 2}, "mean_difference": -0.0712, "mean_absolute_difference_as_percent_of_the_mean_size": 12.5, "mean_absolute_difference_in_changes_between_members_as_percent_of_their_mean_size": 18.0}, "one-shot HSE06 against r²SCAN+rVV10": {"on_each_member's_sign": {"agree": 4, "disagree": 0, "too_close_to_tell": 1}, "on_each_pair's_order": {"agree": 9, "disagree": 0, "too_close_to_tell": 1}, "mean_difference": 0.0818, "mean_absolute_difference_as_percent_of_the_mean_size": 14.4, "mean_absolute_difference_in_changes_between_members_as_percent_of_their_mean_size": 18.8}}}, {"quantity": "the change in the top's vacuum level over the bottom's, with the dopants in the top layer, in eV", "methods_and_checks": [{"for": ["monoclinic (P2₁/c), (-111)", "monoclinic (P2₁/c), (001)", "polar orthorhombic (Pca2₁), (100)", "tetragonal (P4₂/nmc), (101)"], "about": "Single points, in VASP unless another code is named, on r²SCAN+rVV10 structures that the learned potential PET-MAD searched, at 0 K with static nuclei. One-shot HSE06 is HSE06's energy and levels on r²SCAN+rVV10's orbitals, without self-consistency. Each member is in the lowest form that was found to keep its phase and its dopants' depth, and their sites in those needn't be alike. It hasn't been checked against measurements. A search with twice the effort, from another seed, found a lower form, by over 0.05 eV a cell, in 3 of 35 of the dopants' depths that keep their phase. The largest gain was 1.05 eV a cell, or 70% of their mean solution energy. A doped film often has several nearly tied forms, and which is lowest can change the vacuum's step by 1 eV, or as much as its whole size."}, {"for": ["polar orthorhombic (Pca2₁), (001), with 2 × (OH⁻ added on the polarisation's positive face and H⁺ added on its negative one)"], "about": "Single points, in VASP unless another code is named, on r²SCAN+rVV10 structures that the learned potential PET-MAD searched, at 0 K with static nuclei. One-shot HSE06 is HSE06's energy and levels on r²SCAN+rVV10's orbitals, without self-consistency. Each member is in the lowest form that was found to keep its phase and its dopants' depth, and their sites in those needn't be alike. It hasn't been checked against measurements. A search with twice the effort, from another seed, found a lower form, by over 0.05 eV a cell, in 3 of 35 of the dopants' depths that keep their phase. The largest gain was 1.05 eV a cell, or 70% of their mean solution energy. With hydrogen on the faces, the levels depend on which of several nearly tied arrangements is lowest. In 33 of our first 94 watered films with several forms, those within 0.1 eV of each other differed by over 0.5 eV in the vacuum's step, and by up to 1.9 eV, or 30% of an ionisation energy. A doped film often has several nearly tied forms, and which is lowest can change the vacuum's step by 1 eV, or as much as its whole size."}], "members": [{"member": "monoclinic (P2₁/c), (-111)", "note": "Its record lists doubts. With the dopants in the second layer, the O vacancy has ended at or partly at the top face, so the values there include its own segregation.", "r²SCAN+rVV10": -1.3, "r²SCAN": -1.3, "PBEsol": -1.25, "LDA": -1.27}, {"member": "monoclinic (P2₁/c), (001)", "note": "Its record lists doubts. With the dopants in the middle, a lower form only narrowly fails our mark for keeping the phase, so no value here counts from there. "}, {"member": "polar orthorhombic (Pca2₁), (001), with 2 × (OH⁻ added on the polarisation's positive face and H⁺ added on its negative one)", "note": "Its record lists doubts. With the dopants in the middle, the bonds of a face's layer change by 0.49 Å, though the film passes our mark, so the values that count from it include that rearrangement. Its top is the polarisation's negative face.", "r²SCAN+rVV10": 0.78, "r²SCAN": 0.78, "PBEsol": 0.76, "LDA": 0.78}, {"member": "polar orthorhombic (Pca2₁), (100)", "note": "Its record lists doubts. With the dopants in the middle, the bonds of a face's layer change by 0.36 Å, though the film passes our mark, so the values that count from it include that rearrangement.", "r²SCAN+rVV10": -1.45, "r²SCAN": -1.46, "LDA": -1.38}, {"member": "tetragonal (P4₂/nmc), (101)", "note": "Its record lists doubts. With the dopants in the middle, the bonds of a face's layer change by 0.36 Å, though the film passes our mark, so the values that count from it include that rearrangement.", "r²SCAN+rVV10": -0.21, "r²SCAN": -0.22, "PBEsol": -0.24, "LDA": -0.25}]}]}